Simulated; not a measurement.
{"step": "Ir(hfac)(CO)2* + H* → Ir(CO)2* + Hhfac*", "covered_by": "H*, 10 in the cell, or 5.5 a nm²", "abbreviations": {"Hhfac": "hexafluoroacetylacetone (enol), C5H2O2F6", "hfac": "hexafluoroacetylacetonate, C5HO2F6"}, "face": "Ir(211)", "about": "Part of a network of reactions for the thermal atomic layer deposition of Ir on itself. The slab was cut from the crystal at rev-vdW-DF2's lattice (a = 3.859 Å), and is 8.5 Å thick, with its lowest 50% of atoms held. It has (111) terraces three atoms wide, between (100) steps. In rev-vdW-DF2's tests of this slab with Cl, CO and an adatom, a finer k-mesh than the energies' moved an energy of adsorption by up to 0.008 eV (0.4%), a wider cell (where the site was the same) by 0.009 eV (0.5%), and more held layers by 0.02 eV (1.2%), where the percentages are of those energies' mean size.", "method": "Plane-wave PAW DFT in our DFT code. rev-vdW-DF2 made the structures and vibrations, from starts that learned potentials proposed, and r²SCAN+rVV10, optB88-vdW and RPBE are single points on those structures. optB88-vdW is close kin to rev-vdW-DF2, so their agreement shows little. RPBE has no dispersion, so it binds large fragments too weakly, to the slab and to each other. A star marks what is adsorbed. Energies are electronic, with no zero-point energy unless they say so. PET-MAD ran with D3 dispersion. The slab is Ir120, with its lowest 60 atoms held, in a cell of 1.82 nm² by 25 Å, with a dipole correction. Its k-mesh is 2×2 shifted for structures and 2×2 shifted for energies, which are extrapolated from a Gaussian smearing of 0.2 eV. Each energy had a search for lower electronic states. rev-vdW-DF2's also tested for a magnet, and the other methods have spin only where it found one. In a bond or a structure the slab's atoms are marked (s) and the layer's (l), and z is from the slab's highest atom under the layer alone. Atoms count as bonded within 1.22 times the sum of their covalent radii plus 0.1 Å, and hollows of different stacking aren't told apart. Wavenumbers are with the slab held still, so by the reduced mass the stretch of a bond to one of its atoms is too low, by up to about half where that atom is much the lighter. The layer is held still too, so the stretch of a heavy atom's bond to one of its light atoms can be several times too low. The layer's copies are spectators, and whatever the equation names is added to them. Every structure has that same count, which stay whole on the slab but are arranged anew, and its energy is taken against the layer alone, as its own search arranged it, which needn't be the lowest way. What is added can squeeze the spectators into the rest of a small cell, which can cost more than on a wide face at this coverage. Only a metal atom that is added, bare or in a complex, may bond to spectators, and not if one of its ligands is their like. Any other bond to one counts as another species, and so as another step. Whether such a layer would form, or last at a process's temperature, isn't tested here. Each reactant and product is at its lowest found, in a cell of its own with the whole layer. But Ir(hfac)(CO)2* was sought by landing the free molecule, so a lower form may lie behind a barrier. A path may pass through such a form, and the values still count from the given one.", "the_layer_alone_in_rev-vdW-DF2": {"copies_by_their_bonds": {"H to 2 Ir": 10}}, "search": "The learned potential PET-MAD began 32 scans, tried tops in 80 further arrangements of the spectators, and refined the lowest. DFT tried 3 of its lowest paths, and a lower one may exist. Moves between sites, of the spectators too, are taken to be faster than the step.", "known_errors": ["Against 15 barriers of small molecules on Ru, Rh, Ir and NiAl, derived from measurements (three are those of functionals that match molecular beams, one of them RPBE), the mean absolute error was 0.41 eV (46% of the mean size) in rev-vdW-DF2, 0.50 (55%) in r²SCAN+rVV10, 0.35 (39%) in optB88-vdW and 0.16 (18%) in RPBE. On average rev-vdW-DF2 put the 7 from the gas 0.56 eV (77%) too low, the 5 splittings on the surface 0.29 eV (31%) too low and the 3 recombinations 0.28 eV (22%) too high. In rev-vdW-DF2, 29 differences between them of over 0.2 eV (0.87 on average) were 58% off, and 86% had the right sign. So rev-vdW-DF2 missed our pass mark (0.2 eV and 25%, with differences under 50% off and 85% right in sign). RPBE met it. Trends between faces are barely tested. No measured case had a halogen, a precursor or a large ligand, or was on Mo or a silicide.", "In all 26 whole reactions that were checked against tabulated enthalpies (of metal halides, carbonyls and RuO₄), all four methods put the way from the gaseous precursor to the film too far uphill, by a mean 1.6 to 1.9 eV a molecule (47% to 57% of the mean size). Their spread doesn't show this error, and how it's shared among the steps is unknown.", "That check is of clean faces. Among spectators only two values were checked, water's binding among O on Ru and CO's barrier to burning among O on Rh (with 0.44 of a layer, against the measured 0.5), and the mean absolute error was 0.18 eV (20% of the mean size) in rev-vdW-DF2, 0.33 (37%) in r²SCAN+rVV10, 0.18 (21%) in optB88-vdW and 0.27 (30%) in RPBE. These are too few for a pass.", "A lower arrangement may exist. A fragment that is no step's reactant has seldom had such a start.", "Of 161 random states and tops on covered faces, a search twice as long from another seed found one lower by over 0.1 eV for 29 (18%), by 1.12 eV at most, and only a higher one for 25. It found one for 1 of the 2 that had none.", "In 14 random cases with no spin in the narrower cells, VASP's r²SCAN+rVV10 gave the saddles' heights over their two ends within 0.008 eV of this program's on average (1.0% of their mean size), and 0.04 eV at worst."], "outcome": "The top is a saddle that was converged on DFT's forces, with a negative curvature along its mode. DFT relaxations from its two sides gave the structures before and after it. Those could stop at 0.05 eV/Å, so either may be a shelf and no true minimum.", "top_above_the_reactants_eV": {"covered": {"rev-vdW-DF2": 0.74, "r²SCAN+rVV10": 0.92, "optB88-vdW": 0.74, "RPBE": 0.77, "range": "0.18 eV, 23% of their mean size (0.18 eV without RPBE)"}}, "rates": {"about": "By transition-state theory, at kT/h over the highest in free energy of the top and the two sides, with no tunnelling, diffusion or count of equivalent paths. Where two fragments meet, a constant is per site, and is to be multiplied by both coverages. The adsorbate's atoms vibrate harmonically on a rigid slab, with imaginary modes and those under 50 cm⁻¹ raised to that, which understates the entropy of what is loosely bound. They leave out the layer's own vibrations and the entropy of its arrangements. The products apart have no energy here, so no rise to them is counted.", "°C": [200, 300, 400], "forward": {"rev-vdW-DF2_zero_point_change_to_the_top_eV": -0.07, "rev-vdW-DF2_prefactor_over_the_top_at_300_°C_per_s": "8.0e+12", "log10_rate_constant_per_s": {"rev-vdW-DF2": [5.7, 7.0, 7.9], "r²SCAN+rVV10": [3.8, 5.5, 6.6], "optB88-vdW": [5.8, 7.1, 8.0], "RPBE": [5.4, 6.7, 7.7], "range": [2.0, 1.6, 1.4], "range_without_RPBE": [2.0, 1.6, 1.4]}}}, "in_rev-vdW-DF2": {"apart": {"Ir(hfac)(CO)2*": "Ir to 5 Ir; C to 1 Ir (×3); O to 1 Ir", "H*": "H to 2 Ir"}, "along_the_path": {"before": {"eV_against_the_top_on_the_structures_mesh": -0.57, "parting_Ir1–O11_Å": 2.33, "forming_O11–H20_Å": 2.39, "bonded": "Ir to 5 Ir; C to 1 Ir (×3); O to 1 Ir; H to 1 Ir"}, "top": {"eV_against_the_top_on_the_structures_mesh": 0.0, "parting_Ir1–O11_Å": 2.99, "forming_O11–H20_Å": 1.22, "bonded": "Ir to 5 Ir; C to 1 Ir (×3); O to 1 Ir; H to 1 Ir"}, "after": {"eV_against_the_top_on_the_structures_mesh": -0.25, "parting_Ir1–O11_Å": 3.13, "forming_O11–H20_Å": 0.98, "bonded": "Ir to 5 Ir; C to 1 Ir (×3); O to 1 Ir"}}, "at_the_top": {"bonds_to_the_slab_Å": {"Ir1–Ir(s)": [2.63, 2.68, 2.73, 2.74, 2.77], "C2–Ir(s)": [2.05], "O6–Ir(s)": [2.03], "C7–Ir(s)": [2.15], "C8–Ir(s)": [2.21], "H20–Ir(s)": [1.89]}, "own_bonds_Å": {"Ir1–C2": 2.05, "C2–O3": 1.18, "Ir1–C4": 1.87, "C4–O5": 1.16, "O6–C7": 1.34, "C7–C8": 1.47, "C8–C10": 1.43, "C10–O11": 1.28, "C10–C12": 1.54, "C12–F13": 1.34, "C12–F14": 1.35, "C12–F15": 1.36, "C7–C16": 1.54, "C16–F17": 1.35, "C16–F18": 1.35, "C16–F19": 1.35, "O11–H20": 1.22}, "bader_charge_e": -0.53, "bader_charges_e": {"Ir1": 0.33, "C2": 0.84, "O3": -1.05, "C4": 0.96, "O5": -1.08, "O6": -0.97, "C7": 0.58, "C8": -0.09, "C10": 0.8, "O11": -1.05, "C12": 1.76, "F13": -0.64, "F14": -0.63, "F15": -0.61, "C16": 1.76, "F17": -0.63, "F18": -0.61, "F19": -0.64}, "work_function_eV": {"the_layer_alone": 5.71, "with_it": 5.87}, "wavenumbers_cm-1": "1167i 32 41 47 52 59 62 67 78 88 93 103 113 125 140 161 207 213 225 230 283 296 336 351 376 389 408 413 418 426 468 484 487 497 511 543 567 621 656 683 696 714 778 825 890 975 1031 1064 1076 1087 1109 1129 1181 1223 1234 1418 1497 1833 1992 3071", "to_the_nearest_spectators_Å": ["C2–H(l) 2.38", "F14–H(l) 2.51", "F13–H(l) 3.35"]}}, "notes": ["Some of the clean face's values are from a cell of another width.", "The clean face's top is no saddle."], "doubts": ["Some of these results are doubtful; see the notes after them."], "notes_on_the_results": {"doubts": ["In rev-vdW-DF2 1 of 4 starts of Ir(hfac)(CO)2* on the clean face didn't stay as they were. The lowest of those became Ir(hfac)(CO)* + CO*, 0.40 eV below the given state, which may be short-lived."]}, "run_times": ["a search for a fragment's layers with the learned potential PET-MAD (163 atoms): 3,599 s on 16 vCPUs (AMD EPYC).", "anneals by molecular dynamics, and relaxations with a learned potential, and not DFT (130 atoms): 64 s on one shared H100.", "relaxations with a learned potential, and not DFT (130 atoms): 1 s on one shared H100.", "rev-vdW-DF2 relaxation of a slab in our DFT code, 4 runs (130 atoms): 131 to 173 s each on 16 vCPUs (AMD EPYC).", "rev-vdW-DF2 single point on a slab in our DFT code, with a search for lower electronic states, 4 runs (130 to 150 atoms): 121 to 564 s each on 16 vCPUs (AMD EPYC).", "a search for a fragment's poses with the learned potential PET-MAD (139 atoms): 3,022 s on 16 vCPUs (AMD EPYC).", "a search for a step's saddles with the learned potential PET-MAD, 2 runs (140 to 150 atoms): 3,286 to 5,340 s each on 16 vCPUs (AMD EPYC).", "a search for a fragment's poses among spectators with the learned potential PET-MAD (149 atoms): 2,252 s on 16 vCPUs (AMD EPYC).", "rev-vdW-DF2 search for a saddle and its ends in our DFT code, with the learned potential PET-MAD choosing the steps (150 atoms): 2,988 s on 16 vCPUs (AMD EPYC).", "r²SCAN+rVV10 single point on a slab in our DFT code, with a search for lower electronic states, 2 runs (130 to 150 atoms): 294 to 549 s each on 16 vCPUs (AMD EPYC, Intel Xeon).", "optB88-vdW single point on a slab in our DFT code, with a search for lower electronic states, 2 runs (130 to 150 atoms): 110 to 171 s each on 16 vCPUs (AMD EPYC, Intel Xeon).", "RPBE single point on a slab in our DFT code, with a search for lower electronic states, 2 runs (130 to 150 atoms): 70 to 86 s each on 16 vCPUs (AMD EPYC).", "rev-vdW-DF2 force constants of an adsorbate by finite differences in our DFT code, 4 runs (150 atoms): 1,341 to 3,588 s each on 16 vCPUs (AMD EPYC, Intel Xeon)."]}